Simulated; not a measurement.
{"formula": "NbOBr2", "space_group": "C2", "property": "refractive index and optical absorption", "method": {"name": "r²SCAN+rVV10 by independent particles, moved to HSE06's gap, without excitons, local fields, phonons or spin–orbit coupling", "program": "dft", "known_error": "In our tests on 54 crystals with direct gaps over 1.2 eV, it missed the refractive index measured below the gap by 3% on average, while Abbe numbers were about a quarter too high, and absorption near the edge was often only half the measured."}, "notes": ["Local fields would lower the index and the absorption most for light polarised perpendicular to its layers. In our tests on four layered semiconductors, that index less the one within the layers was 0.2 to 0.6 too high, so a large birefringence may be half the real one, and a small one many times too small or of the wrong sign.", "The onsets share the error of HSE06's gap. We have no test on such crystals, and in our tests on other compounds of early transition metals HSE06 was usually wider than the measured gap, mostly an edge of absorption, by 0.4 to 1.0 eV.", "Coordinates of k are in the reciprocal axes of the conventional cell."], "caution": "Some of these results are doubtful; see the notes after them.", "structure": {"cell": {"a": 13.946, "b": 3.874, "c": 7.015, "beta": 105.41}, "sites": [["Nb", "4c", 0.0004, 0, 0.2858], ["O", "4c", 0.001, 0.5308, 0.2789], ["Br", "4c", 0.1323, 0.0418, 0.0688], ["Br", "4c", 0.1557, 0.0362, 0.584]], "relaxed_in": "r²SCAN+rVV10", "starting_structure": "a calculated one from the Materials Project"}, "values": {"refractive_index_at_long_wavelengths": 2.38, "electronic_permittivity": 5.64, "refractive_index_at_589_nm": 2.6, "refractive_index_at_589_nm_by_polarisation": {"perpendicular to the bc plane": 2.32, "along b": 2.48, "along c": 2.97}, "birefringence_at_long_wavelengths": 0.405, "birefringence_at_589_nm": 0.649, "abbe_number": null, "onset_of_direct_absorption_at_1_per_μm_eV": 2.11, "onset_above_band_gap_eV": 0.33, "onset_of_direct_absorption_at_10_per_μm_eV": 3.28, "direct_absorption_at_589_nm_per_μm": 0.98, "efficiency_of_an_ideal_solar_cell_0.5_μm_thick_by_direct_absorption_percent": 12.2}, "ground_state": {"method": "r²SCAN+rVV10", "program": "dft", "energy_above_hull_meV_per_atom": 0, "magnetic_order": "none"}, "notes_on_the_results": {"notes": ["Every transition is moved up by 0.71 eV, which makes the least direct gap 1.95 eV, as in HSE06. The band gap in HSE06 is 1.78 eV, and without phonons nothing is absorbed between the two.", "The transition across r²SCAN+rVV10's least direct gap, at the zone-boundary point k = (1, 0, −0.5), is forbidden or nearly so: its Kane energy 2|p|²/m is under 0.01 eV. The first transition at that point whose mean Kane energy is 1 eV or more lies 1.52 eV higher.", "Some polarisation reaches 1 per μm at 2.03 eV, and each has done so by 3.20 eV. But they don't all reach it at once until 3.39 eV.", "Up to 9 eV, the mean ε₂, smoothed, has peaks of 0.28 at 2.2 eV, 12 at 3.5 eV, 4.8 at 4.6 eV and 7.2 at 6.4 eV.", "Light of 589 nm lies above the direct gap, so the index there is the real part of a complex one, which we haven't tested and which can change fast with the wavelength. The mean index rises by 0.1537 from 656 to 486 nm, for an Abbe number of 10.4, which doesn't count, since the crystal absorbs at or near those wavelengths.", "Sunlight (AM1.5G) offers 20.1 mA/cm² above the band gap of 1.78 eV, of which a film 500 nm thick on a mirror, with no reflection at its front, absorbs 9.1 by direct transitions. With only the radiative loss of a perfect absorber with that gap, a film's efficiency would be 12.2%.", "The remaining notes are on the crystal's structure and ground state.", "At its size, the gap in r²SCAN+rVV10 is typically 20 to 40% too narrow, by our tests, and can be under half the real one."]}, "run_times": {"this_property": ["HSE06 single point with band energies (8 atoms, 96 k-points, bands at 5 k-points): 34 s on 16 vCPUs (AMD EPYC).", "r²SCAN+rVV10 single point with independent-particle optics, 2 runs (8 atoms, 96 k-points): 28 s (1 k-point for the optics, 23 empty bands) and 4.6 min (45 empty bands) on 4 vCPUs (AMD EPYC).", "Together these used 29 vCPU-minutes."]}}